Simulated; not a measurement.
{"formula": "SrCoIrP2", "space_group": "I-4m2", "property": "electric field gradients and quadrupole couplings", "method": {"name": "r²SCAN", "program": "dft", "known_error": "These runs use's own PAW data, which differ from the ground state's."}, "notes": ["The gradients are for atoms at rest. Vzz is the tensor's principal value of largest size. A coupling is the size of eQVzz/h, for the isotope's tabulated quadrupole moment Q (Stone, IAEA, INDC(NDS)-0833, 2021).", "Spin–orbit coupling is left out, which can move the gradients at and beside Ir. In our tests it moved some heavy elements' by next to nothing, and Bi's in Bi₂Se₃ by over half.", "The remaining notes are on the crystal's structure and ground state.", "r²SCAN puts the magnetic metals Cr, Fe and Co too low in energy beside many of their compounds, so one that has been made can seem unstable, most of all where that element is among its competing phases."], "caution": "Some of these results are doubtful; see the notes after them.", "values": {"sites": {"Sr": {"Vzz_1e21_V_per_m2": -2.33, "asymmetry": 0.0, "isotope": "87Sr", "quadrupole_coupling_size_MHz": 17.2, "highest_NQR_line_MHz": 2.86}, "Co": {"Vzz_1e21_V_per_m2": -3.44, "asymmetry": 0.0, "isotope": "59Co", "quadrupole_coupling_size_MHz": 34.9, "highest_NQR_line_MHz": 7.48}, "Ir": {"Vzz_1e21_V_per_m2": 4.77, "asymmetry": 0.0, "Vzz_axis": "along c", "isotope": "191Ir", "quadrupole_coupling_size_MHz": 94.2, "highest_NQR_line_MHz": 47.1}, "P": {"Vzz_1e21_V_per_m2": -2.25, "asymmetry": 0.42}}}, "structure": {"cell": {"a": 3.81, "c": 12.089}, "sites": [["Sr", "2a", 0, 0, 0], ["Co", "2c", 0, 0.5, 0.25], ["Ir", "2d", 0, 0.5, 0.75], ["P", "4e", 0, 0, 0.3551]], "relaxed_in": "r²SCAN", "starting_structure": "a calculated one from the Alexandria database"}, "ground_state": {"method": "r²SCAN", "program": "dft", "energy_above_hull_meV_per_atom": 71, "magnetic_order": "none"}, "notes_on_the_results": {"notes": ["By Löwdin's projections in the DFT code, Ir's d orbitals hold 8.03 electrons, and dxy + dx²−y² − (dxz + dyz)/2 − dz² is −0.13, with z along the axis of Vzz. These counts move charge from anions to cations, so they compare only between sites with like neighbours, and to about 0.03 electron. A positive imbalance makes Vzz more positive, but uneven p orbitals, which aren't counted, often outweigh it.", "The gradient at Ir is less sure than the known error says.", "At Sr, Co and P, a coarser mesh of k-points may change the gradient by up to a quarter, or by 0.04 × 10²¹ V/m² where it is small."]}, "run_times": {"this_property": ["r²SCAN single point with electric field gradients (5 atoms, 4,608 k-points): 38 s on 4 vCPUs (Intel Xeon).", "r²SCAN single point with electric field gradients on a coarser k-mesh as a check (5 atoms, 2,304 k-points): 15 s on 4 vCPUs (Intel Xeon).", "r²SCAN single point (5 atoms, 972 k-points): 14 s on 4 vCPUs (AMD EPYC).", "Together these used 4.5 vCPU-minutes."]}}